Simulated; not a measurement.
{"fragment": "O", "formula": "O", "face": "NiSi(111)", "about": "Part of a network of reactions for the thermal atomic layer deposition of NiSi on itself. The slab was cut from the crystal at rev-vdW-DF2's lattice (a = 5.156, b = 3.364, c = 5.600 Å), and is 8.2 Å thick, with its lowest 57% of atoms held and Ni and Si outermost. In rev-vdW-DF2 it had the lowest surface energy, by only 1 to 3%, of 39 endings of 9 low-index faces that aren't polar, each in its smallest cell, at chemical potentials midway between those of the film's equilibria with its two neighbouring solids. In rev-vdW-DF2's tests of this slab with Cl, CO and an adatom, a finer k-mesh than the energies' moved an energy of adsorption by up to 0.01 eV (0.8%), a wider cell (where the site was the same) by 0.009 eV (0.7%), and more held layers by 0.03 eV (2.3%), where the percentages are of those energies' mean size.", "method": "Plane-wave PAW DFT. rev-vdW-DF2 made the structures and vibrations, from starts that learned potentials proposed, and r²SCAN+rVV10, optB88-vdW and RPBE are single points on those structures. optB88-vdW is close kin to rev-vdW-DF2, so their agreement shows little, and RPBE has no dispersion, so it binds large fragments too weakly. A star marks what is adsorbed. Each fragment is alone in its cell on a clean face, where a film that grows is crowded and rough. Energies are electronic, with no zero-point energy unless they say so. The slab is Ni42Si48, with its lowest 51 atoms held, in a cell of 1.16 nm² by 22.5 Å, with a dipole correction. Its k-mesh is 2×2 shifted for structures and 3×3 shifted for energies, which are extrapolated from a Gaussian smearing of 0.2 eV. Each energy had a search for lower electronic states. rev-vdW-DF2's also tested for a magnet, and the other methods have spin only where it found one. Free molecules and solids were relaxed in rev-vdW-DF2 too, in cells and meshes of their own, and each method has one cutoff for them and the slab. Atoms count as bonded within 1.22 times the sum of their covalent radii plus 0.1 Å, and hollows of different stacking aren't told apart. Wavenumbers are with the slab held still, so by the reduced mass the stretch of a bond to one of its atoms is too low, by up to about half where that atom is much the lighter.", "search": "The learned potential PET-MAD relaxed 32 starts, which were made by docking it at random sites. Another learned potential relaxed 48 more starts. DFT relaxed 2 of the proposed structures.", "known_errors": ["Against 9 binding energies of H, O and small molecules on Ru, Rh and Ir, derived from measurements, the mean absolute error was 0.33 eV (29% of the mean size) in rev-vdW-DF2, 0.49 (43%) in r²SCAN+rVV10, 0.33 (29%) in optB88-vdW and 0.29 (25%) in RPBE. In rev-vdW-DF2, all of them were too strong. RPBE's error is mostly that of NH₃ and two alkanes, which it binds too weakly or not at all. In rev-vdW-DF2, 7 differences between them of over 0.2 eV (0.61 on average) were 25% off, and 100% had the right sign. So rev-vdW-DF2 missed our pass mark (0.2 eV and 25%, with differences under 50% off and 85% right in sign). Trends between faces are barely tested. No measured case had a halogen, a precursor or a large ligand, or was on Mo or a compound.", "A random 75 early fragments were searched again, about three times as hard and from another seed. In rev-vdW-DF2 that found a state over 0.1 eV lower (3% of a mean formation energy) in 6 of them, by at most 0.8 eV. The larger ones among them had had about 50 to 65 starts on PET-MAD, where later ones have 112."], "formation_energy_eV": {"reaction": "H2O(g) → O* + H2(g)", "rev-vdW-DF2": -1.29, "r²SCAN+rVV10": -1.41, "optB88-vdW": -1.39, "RPBE": -0.91, "range": "0.50 eV, 40% of their mean size (0.12 eV without RPBE)", "signs": "agree"}, "in_rev-vdW-DF2": {"bonded": "O to 2 Si", "bonds_to_the_slab_Å": {"O1–Si(s)": [1.7, 1.71]}, "bader_charge_e": -1.6, "work_function_eV": {"clean": 4.92, "with_it": 5.02}, "largest_move_of_a_slab_atom_Å": 0.11, "wavenumbers_cm-1": "220 546 568", "poses_and_their_eV_above_it_on_the_structures_mesh": [["O to 2 Si", 0.0], ["O to 2 Si", 0.48]], "structure_Å": "O1 0.00 0.00 0.80; Si(s) -0.70 1.14 -0.25; Si(s) 1.03 -0.92 -0.20"}, "run_times": ["a search for a fragment's poses with the learned potential PET-MAD (91 atoms): 83 s on 16 vCPUs (AMD EPYC).", "relaxations with a learned potential, and not DFT (91 atoms): 5 s on one shared H100.", "rev-vdW-DF2 relaxation of a slab, 3 runs (90 to 91 atoms): 40 to 98 s each on 16 vCPUs (AMD EPYC).", "rev-vdW-DF2 single point on a slab, with a search for lower electronic states, 3 runs (90 to 91 atoms): 17 to 382 s each on 16 vCPUs (AMD EPYC).", "r²SCAN+rVV10 single point on a slab, with a search for lower electronic states, 2 runs (90 to 91 atoms): 106 to 158 s each on 16 vCPUs (AMD EPYC).", "optB88-vdW single point on a slab, with a search for lower electronic states, 2 runs (90 to 91 atoms): 37 to 46 s each on 16 vCPUs (AMD EPYC, Intel Xeon).", "RPBE single point on a slab, with a search for lower electronic states, 2 runs (90 to 91 atoms): 27 to 60 s each on 16 vCPUs (AMD EPYC).", "rev-vdW-DF2 force constants of an adsorbate by finite differences in the DFT code (91 atoms): 87 s on 16 vCPUs (AMD EPYC)."]}